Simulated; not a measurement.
{"formula": "SbI3", "space_group": "R-3", "property": "the cohesive energy", "method": {"name": "diffusion Monte Carlo on cohesion, starting from the crystal as relaxed in r²SCAN+rVV10", "program": "QMCPACK 4.4.0; Quantum ESPRESSO 7.5", "as_run": ["QMCPACK calculated the energy by diffusion Monte Carlo, with the nodes of LDA's orbitals, for the structure that r²SCAN+rVV10 relaxed, and moved no atom."], "by_quantity": ["cohesive energy: diffusion Monte Carlo"], "in_general": "Fixed-node diffusion Monte Carlo on LDA's orbitals with ccECP pseudopotentials, extrapolated from two supercells and two time steps, without vibrations or spin–orbit coupling. In our tests this set-up missed twelve simple crystals' measurements without zero-point energy (Goldzak et al., 2022) by 0.05 eV per atom on average and 0.12 at most. r²SCAN's average was 0.06. This set-up missed some compounds of Ti or later groups' metals by up to 0.8. Quantum ESPRESSO gives the crystal's orbitals and size corrections, and QMCPACK its energy. The free atoms are QMCPACK's on PySCF's orbitals, or PySCF's alone for H, Li, Be, Na and Mg. Our own scripts extrapolate the energies.", "caveats": ["The error is that of the walks' statistics and of the extrapolation from two supercells to an endless crystal, with an allowance for the fixed nodes and the pseudopotentials. That allowance, 0.06 eV per atom, mostly cancels between two forms of one formula. But a run scatters by about 0.02, or about its statistical error where that is larger, and such scatter doesn't cancel."]}, "notes": ["QMCPACK calculated the energy by diffusion Monte Carlo, with the nodes of LDA's orbitals, for the structure that r²SCAN+rVV10 relaxed, and moved no atom.", "The error is that of the walks' statistics and of the extrapolation from two supercells to an endless crystal, with an allowance for the fixed nodes and the pseudopotentials. That allowance, 0.06 eV per atom, mostly cancels between two forms of one formula. But a run scatters by about 0.02, or about its statistical error where that is larger, and such scatter doesn't cancel. The statistical error is a chosen aim, which longer walks would lower."], "caution": "Some of these results are doubtful; see the notes after them.", "structure": {"cell": {"a": 7.423, "c": 20.701}, "sites": [["Sb", "6c", 0, 0, 0.1683], ["I", "18f", 0.0057, 0.3366, 0.919]], "relaxed_in": "r²SCAN+rVV10", "starting_structure": "a measured one from the Crystallography Open Database"}, "values": {"cohesive_energy_by_diffusion_Monte_Carlo_in_eV_per_atom": 1.96, "correction_by_diffusion_Monte_Carlo_to_the_cohesive_energy_in_eV_per_atom": -0.2}, "notes_on_the_results": {"notes": ["Cohesive energy by diffusion Monte Carlo: 1.96 ± 0.07 eV per atom, from free atoms with the same pseudopotentials, without zero-point motion.", "r²SCAN+rVV10 itself gives 2.16 eV per atom, so the correction by diffusion Monte Carlo is −0.20 ± 0.07.", "The walks were in supercells of 8 and 40 atoms at a time step of 0.025 Ha⁻¹, and in the smaller at 0.05 too. Their cohesive energies were first corrected in LDA, by +0.015 and +0.000 eV per atom for their k-points, and by −0.592 and −0.118 for their size, after Kwee, Zhang and Krakauer (2008). The extrapolation to an endless crystal then changes the larger's by +0.005, and that to no time step by −0.005. The walks' statistics alone give an error of 0.023. Spin–orbit coupling, which is left out, lowers the free atoms by about 0.24 eV per atom, by measured or calculated levels, so the cohesive energy of SbI₃ is too high by up to about that much, here and in a functional alike. In our tests this set-up bound solid S, Se, Br and I too weakly, by up to about 0.15 eV per atom once spin–orbit coupling was allowed for, so the cohesive energy of SbI₃ may be too low by as much."], "on_the_method": {"caveats": ["Spin–orbit coupling, which is left out, lowers the free atoms by about 0.24 eV per atom, by measured or calculated levels, so the cohesive energy of SbI₃ is too high by up to about that much, here and in a functional alike. In our tests this set-up bound solid S, Se, Br and I too weakly, by up to about 0.15 eV per atom once spin–orbit coupling was allowed for, so the cohesive energy of SbI₃ may be too low by as much."], "uncertainty_of_the_calculation": {"cohesive energy": "0.07 eV per atom"}}}, "run_times": {"this_calculation": ["Quantum ESPRESSO, LDA ground states without and with the KZK finite-size correction (8 atoms, 4×4×4 k-mesh, 110 Ry cutoff): 68 s on 16 vCPUs (AMD EPYC)."]}}